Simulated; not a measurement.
{"formula": "Cu2ZnGeSe4", "space_group": "I-4", "property": "relaxed structure and ground state", "method": {"name": "vdW-DF3-opt2", "program": "VASP 6.6.1", "in_general": "The crystal is relaxed with density functional theory in VASP, a plane-wave PAW code, using vdW-DF3-opt2, a nonlocal van der Waals functional, with spin. DFT starts from a learned potential's guess (PET-MAD or PET-OMat) where that lies near the starting structure, and from the starting structure too where the guess goes far. A few collinear magnetic orders are tried wherever a moment survives, and the relaxation keeps the starting symmetry unless such an order lowers it. All this is at 0 K, for perfectly ordered crystals, without zero-point energy, spin–orbit coupling or a Hubbard U. VASP gives the energies, forces and stresses, and our own optimiser moves the atoms and the cell, with the stress corrected for the finite cutoff."}, "values": {"volume_Å3_per_atom": 22.08, "density_g_per_cm3": 5.46, "formation_energy_eV_per_atom": -0.339, "band_gap_eV": 0.0, "magnetic_order": "none"}, "structure": {"cell": {"a": 5.627, "c": 11.158}, "sites": [["Cu", "2a", 0, 0, 0], ["Cu", "2c", 0, 0.5, 0.25], ["Zn", "2b", 0, 0, 0.5], ["Ge", "2d", 0, 0.5, 0.75], ["Se", "8g", 0.2437, 0.2467, 0.1249]], "relaxed_in": "vdW-DF3-opt2", "starting_structure": "a calculated one from the Open Quantum Materials Database", "before_relaxation": {"space_group": "I-4", "cell": {"a": 5.679, "c": 11.235}, "sites": [["Cu", "2a", 0, 0, 0], ["Cu", "2c", 0, 0.5, 0.25], ["Zn", "2b", 0, 0, 0.5], ["Ge", "2d", 0, 0.5, 0.75], ["Se", "8g", 0.2434, 0.2463, 0.1252]]}}, "notes_on_the_results": {"notes": ["Relaxed Cu₂ZnGeSe₄: space group I-4, 8 atoms in the primitive cell, 22.08 Å³ per atom, 5.46 g/cm³", "Neighbours: Cu1 has 4 Se at 2.40 Å [CuSe₄ tetrahedron]. Cu2 has 4 Se at 2.42 Å [CuSe₄ tetrahedron]. Zn has 4 Se at 2.46 Å [ZnSe₄ tetrahedron]. Ge has 4 Se at 2.44 Å [GeSe₄ tetrahedron]. Se has 2 Cu at 2.40 and 2.42 Å, 1 Ge at 2.44 Å and 1 Zn at 2.46 Å. The shortest Cu–Cu distance is 3.96 Å, Cu–Zn 3.96 Å, Cu–Ge 3.96 Å and Zn–Ge 3.96 Å.", "Formation energy: −0.339 eV per atom, from fcc Cu (space group Fm-3m), hcp Zn (space group P6_3/mmc), Ge (space group Fd-3m) and trigonal Se (space group P3_121).", "Magnetism: no moments. No lower state came from starting with parallel spins.", "Band gap (vdW-DF3-opt2): none, or under 0.05 eV, as the valence and conduction bands touch or nearly do. They are at most 0.01 eV apart, and the search goes no further. The density of states at the Fermi level, averaged over about 0.1 eV, is under 0.02 per eV per atom."]}, "run_times": {"this_calculation": ["The learned potential PET-MAD, first guess at the structure, which DFT may not use (8 atoms): 13 s on 4 vCPUs (AMD EPYC).", "VASP, vdW-DF3-opt2 single point, 4 runs (8 atoms): from 33 s (32 k-points, spin-polarised, light settings) to 87 s (128 k-points, spin-polarised, light settings) on 16 vCPUs (AMD EPYC), summing to 4.1 min.", "The learned potential PET-OMat, finite-difference Hessian to precondition DFT's relaxation (8 atoms): 10 s on 4 vCPUs (Intel Xeon).", "VASP, vdW-DF3-opt2 relaxation (8 atoms, 128 k-points, 3 steps): 2.2 min on 16 vCPUs (AMD EPYC).", "VASP, vdW-DF3-opt2 single point with band energies (8 atoms, 245 k-points, bands at 507 k-points): 5.0 min on 16 vCPUs (AMD EPYC).", "Together these used 3.0 vCPU-hours."]}}